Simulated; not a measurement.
{"formula": "MgS", "space_group": "Fm-3m", "property": "self-trapping of a carrier as a small polaron", "of": {"carrier": "hole"}, "method": {"name": "r²SCAN supercell at one k-point, searched from several distortions in PBEsol, with the carrier's self-interaction avoided by taking its energy from an orbital of the distorted, neutral cell and its forces from a run with a twentieth of it, and corrected for the cell's size", "program": "VASP 6.6.1, with our DFT code for the permittivities, and pydefect 0.10.1 for the correction", "known_error": "In 34 cases in oxides and halides, of which only three were free holes, it agreed with measurement on whether a carrier traps itself."}, "notes": ["A starting distortion around a single atom was calculated for S, and for no other element.", "The remaining notes are on the crystal's structure and ground state.", "The gap in r²SCAN is typically 20 to 30% too narrow, by our tests."], "caution": "Some of these results are doubtful; see the notes after them.", "values": {"trapping_energy_eV": 0.0}, "structure": {"cell": {"a": 5.204}, "sites": [["Mg", "4a", 0, 0, 0], ["S", "4b", 0.5, 0.5, 0.5]], "relaxed_in": "r²SCAN", "starting_structure": "a measured one from the Crystallography Open Database"}, "ground_state": {"method": "r²SCAN", "program": "our DFT code", "energy_above_hull_meV_per_atom": 0, "magnetic_order": "none"}, "notes_on_the_results": {"notes": ["The supercell has 54 atoms, and its images lie 11.0 Å apart. In that cell, at one mean-value k-point, away from Γ, VASP relaxed two starting distortions with PBEsol, and then with r²SCAN the two lowest that stayed localised. In r²SCAN, at that k-point, the undistorted cell's highest filled orbital is 95% on S and 5% on Mg, counting only what lies within spheres about the atoms.", "No self-trapped hole was found. Held on a pair of S that were 3.68 Å apart, it costs 0.02 eV more than a free hole at the valence-band top, and is on the verge of spreading out. So the trapping energy is given as 0, though that cost is within this method's error. A large polaron, wider than the cell, isn't ruled out.", "The remaining notes are on the crystal's structure and ground state.", "Learned potentials relaxed some other structures of this formula and put them higher, and DFT didn't calculate them, so one may still be lower."]}, "run_times": {"this_property": ["Our DFT code, r²SCAN single point (2 atoms, 6×6×6 k-mesh): 3 s on 4 vCPUs (Intel Xeon).", "Our DFT code, r²SCAN DFPT Γ-point phonons, permittivity and Born charges with their ground state (2 atoms, 6×6×6 k-mesh, 6×6×6 k-mesh for the density and further k-points of its own for the field's response): 13 s on 4 vCPUs (Intel Xeon).", "pydefect, finite-size charge corrections, 4 runs: 2 to 3 s each on 4 vCPUs (AMD EPYC), summing to 9 s."]}}